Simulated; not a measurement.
{"formula": "KNdP4O12", "space_group": "P2_1", "property": "infrared spectrum", "method": {"name": "r²SCAN, from the harmonic vibrations at Γ and the Born charges", "program": "our DFT code", "known_error": "In our tests of r²SCAN on 200 measured infrared and Raman lines of 41 crystals, half of the frequencies were within 1.6% and nine in ten within 7%, soft ones worst, but no intensity was compared with a measurement; none of those tests used our PAW files with 4f in the core."}, "notes": ["By symmetry, the optical modes are 53A + 52B, seen in both Raman and infrared spectra.", "Only a few kinds of bond are examined in naming a mode's motion, so it may also stretch others.", "The lines are at their harmonic, transverse frequencies. Stability away from Γ wasn't calculated. Intensities are areas, averaged over directions and for a mole of the formula as it's written. A relative one has the largest as 100. Brackets give the direction of the field that is absorbed. Only the main shares of the kinetic energy are given.", "The remaining notes are on the crystal's structure and ground state.", "Nd is calculated as trivalent, with its 4f electrons held in the core, so their moment and levels are left out. Its PAW file is pslibrary's, regenerated with an added f projector that was set by agreement with VASP.", "The gap in r²SCAN is usually too narrow, but the 4f levels that are left out, above all Pr's and Tb's, can really lie inside a wide gap, and make the real one narrower still."], "caution": "Some of these results are doubtful; see the notes after them.", "structure": {"cell": {"a": 7.301, "b": 8.473, "c": 8.022, "beta": 91.95}, "sites": [["K", "2a", 0.2305, 0.0117, 0.2798], ["Nd", "2a", 0.2649, 0.6967, 0.7572], ["P", "2a", 0.0659, 0.0732, 0.901], ["P", "2a", 0.121, 0.4435, 0.3973], ["P", "2a", 0.3979, 0.2755, 0.8963], ["P", "2a", 0.501, 0.5486, 0.3803], ["O", "2a", 0.0365, 0.2896, 0.3501], ["O", "2a", 0.0424, 0.5793, 0.2753], ["O", "2a", 0.0648, 0.604, 0.9641], ["O", "2a", 0.1099, 0.501, 0.5716], ["O", "2a", 0.1841, 0.9316, 0.9258], ["O", "2a", 0.1871, 0.228, 0.874], ["O", "2a", 0.331, 0.9488, 0.6127], ["O", "2a", 0.3298, 0.4353, 0.3448], ["O", "2a", 0.4162, 0.4356, 0.823], ["O", "2a", 0.4622, 0.2458, 0.0718], ["O", "2a", 0.4696, 0.6499, 0.5285], ["O", "2a", 0.4914, 0.652, 0.2144]], "relaxed_in": "r²SCAN", "starting_structure": "a measured one from the Crystallography Open Database"}, "values": {"infrared_active_lines": 105, "strongest_line_cm-1": 898, "its_intensity_km_per_mol": 1450, "total_intensity_km_per_mol": 13310, "highest_polar_longitudinal_frequency_cm-1": 1330, "lines": [{"frequency_cm-1": 66, "symmetry": "B (⊥ b)", "relative_intensity": 0, "raman_active": true, "kinetic_energy": "K 65%, O 29%"}, {"frequency_cm-1": 67, "symmetry": "A (∥ b)", "relative_intensity": 1, "raman_active": true, "kinetic_energy": "K 51%, O 28%"}, {"frequency_cm-1": 71, "symmetry": "B (⊥ b)", "relative_intensity": 0, "raman_active": true, "kinetic_energy": "O 64%, K 23%"}, {"frequency_cm-1": 72, "symmetry": "A (∥ b)", "relative_intensity": 0, "raman_active": true, "kinetic_energy": "O 37%, K 36%, P 18%"}, {"frequency_cm-1": 85, "symmetry": "A (∥ b)", "relative_intensity": 0, "raman_active": true, "kinetic_energy": "O 54%, P 23%, K 20%"}, {"frequency_cm-1": 87, "symmetry": "B (⊥ b)", "relative_intensity": 0, "raman_active": true, "kinetic_energy": "O 61%, Nd 17%, P 16%"}, {"frequency_cm-1": 94, "symmetry": "A (∥ b)", "relative_intensity": 0, "raman_active": true, "kinetic_energy": "O 74%"}, {"frequency_cm-1": 97, "symmetry": "B (⊥ b)", "relative_intensity": 0, "raman_active": true, "kinetic_energy": "O 86%"}, {"frequency_cm-1": 102, "symmetry": "A (∥ b)", "relative_intensity": 0, "raman_active": true, "kinetic_energy": "O 47%, Nd 28%, K 19%"}, {"frequency_cm-1": 112, "symmetry": "B (⊥ b)", "relative_intensity": 0, "raman_active": true, "kinetic_energy": "O 43%, K 35%"}, {"frequency_cm-1": 114, "symmetry": "A (∥ b)", "relative_intensity": 0, "raman_active": true, "kinetic_energy": "O 46%, Nd 25%, K 20%"}, {"frequency_cm-1": 122, "symmetry": "A (∥ b)", "relative_intensity": 0, "raman_active": true, "kinetic_energy": "O 58%, P 24%"}, {"frequency_cm-1": 125, "symmetry": "B (⊥ b)", "relative_intensity": 0, "raman_active": true, "kinetic_energy": "O 62%, Nd 21%, P 16%"}, {"frequency_cm-1": 131, "symmetry": "B (⊥ b)", "relative_intensity": 0, "raman_active": true, "kinetic_energy": "O 51%, K 24%, Nd 15%"}, {"frequency_cm-1": 140, "symmetry": "A (∥ b)", "relative_intensity": 2, "raman_active": true, "kinetic_energy": "O 35%, Nd 32%, K 25%"}, {"frequency_cm-1": 140, "symmetry": "B (⊥ b)", "relative_intensity": 2, "raman_active": true, "kinetic_energy": "K 51%, O 26%, Nd 15%"}, {"frequency_cm-1": 145, "symmetry": "A (∥ b)", "relative_intensity": 0, "raman_active": true, "kinetic_energy": "K 47%, Nd 25%, O 21%"}, {"frequency_cm-1": 148, "symmetry": "B (⊥ b)", "relative_intensity": 5, "raman_active": true, "kinetic_energy": "O 45%, Nd 23%, P 18%"}, {"frequency_cm-1": 153, "symmetry": "A (∥ b)", "relative_intensity": 0, "raman_active": true, "kinetic_energy": "O 48%, K 24%, P 19%"}, {"frequency_cm-1": 157, "symmetry": "B (⊥ b)", "relative_intensity": 5, "raman_active": true, "kinetic_energy": "K 57%, O 31%"}, {"frequency_cm-1": 159, "symmetry": "A (∥ b)", "relative_intensity": 1, "raman_active": true, "kinetic_energy": "O 64%, P 22%"}, {"frequency_cm-1": 163, "symmetry": "A (∥ b)", "relative_intensity": 1, "raman_active": true, "kinetic_energy": "O 55%, Nd 32%"}, {"frequency_cm-1": 165, "symmetry": "B (⊥ b)", "relative_intensity": 4, "raman_active": true, "kinetic_energy": "Nd 54%, O 34%"}, {"frequency_cm-1": 172, "symmetry": "A (∥ b)", "relative_intensity": 11, "raman_active": true, "kinetic_energy": "O 55%, Nd 29%"}, {"frequency_cm-1": 177, "symmetry": "A (∥ b)", "relative_intensity": 0, "raman_active": true, "kinetic_energy": "O 58%"}, {"frequency_cm-1": 178, "symmetry": "B (⊥ b)", "relative_intensity": 5, "raman_active": true, "kinetic_energy": "O 61%, Nd 20%, P 18%"}, {"frequency_cm-1": 191, "symmetry": "B (⊥ b)", "relative_intensity": 10, "raman_active": true, "kinetic_energy": "O 59%, Nd 21%, P 18%"}, {"frequency_cm-1": 197, "symmetry": "B (⊥ b)", "relative_intensity": 2, "raman_active": true, "kinetic_energy": "O 79%"}, {"frequency_cm-1": 198, "symmetry": "A (∥ b)", "relative_intensity": 0, "raman_active": true, "kinetic_energy": "O 81%"}, {"frequency_cm-1": 206, "symmetry": "B (⊥ b)", "relative_intensity": 5, "raman_active": true, "kinetic_energy": "O 75%, P 16%"}, {"frequency_cm-1": 211, "symmetry": "A (∥ b)", "relative_intensity": 0, "raman_active": true, "kinetic_energy": "O 73%, P 21%"}, {"frequency_cm-1": 222, "symmetry": "B (⊥ b)", "relative_intensity": 1, "raman_active": true, "kinetic_energy": "O 75%, P 21%"}, {"frequency_cm-1": 223, "symmetry": "A (∥ b)", "relative_intensity": 0, "raman_active": true, "kinetic_energy": "O 78%"}, {"frequency_cm-1": 238, "symmetry": "A (∥ b)", "relative_intensity": 6, "raman_active": true, "kinetic_energy": "O 84%"}, {"frequency_cm-1": 245, "symmetry": "B (⊥ b)", "relative_intensity": 0, "raman_active": true, "kinetic_energy": "O 91%"}, {"frequency_cm-1": 266, "symmetry": "A (∥ b)", "relative_intensity": 0, "raman_active": true, "kinetic_energy": "O 81%, P 17%"}, {"frequency_cm-1": 270, "symmetry": "B (⊥ b)", "relative_intensity": 1, "raman_active": true, "kinetic_energy": "O 82%, P 16%"}, {"frequency_cm-1": 271, "symmetry": "A (∥ b)", "relative_intensity": 0, "raman_active": true, "kinetic_energy": "O 97%"}, {"frequency_cm-1": 279, "symmetry": "B (⊥ b)", "relative_intensity": 0, "raman_active": true, "kinetic_energy": "O 85%"}, {"frequency_cm-1": 309, "symmetry": "B (⊥ b)", "relative_intensity": 3, "raman_active": true, "kinetic_energy": "O 96%"}, {"frequency_cm-1": 314, "symmetry": "A (∥ b)", "relative_intensity": 0, "raman_active": true, "kinetic_energy": "O 91%"}, {"frequency_cm-1": 322, "symmetry": "A (∥ b)", "relative_intensity": 0, "raman_active": true, "kinetic_energy": "O 93%"}, {"frequency_cm-1": 328, "symmetry": "B (⊥ b)", "relative_intensity": 0, "raman_active": true, "kinetic_energy": "O 88%"}, {"frequency_cm-1": 329, "symmetry": "A (∥ b)", "relative_intensity": 1, "raman_active": true, "kinetic_energy": "O 91%"}, {"frequency_cm-1": 332, "symmetry": "B (⊥ b)", "relative_intensity": 0, "raman_active": true, "kinetic_energy": "O 85%, P 15%"}, {"frequency_cm-1": 342, "symmetry": "A (∥ b)", "relative_intensity": 0, "raman_active": true, "kinetic_energy": "O 91%"}, {"frequency_cm-1": 346, "symmetry": "B (⊥ b)", "relative_intensity": 0, "raman_active": true, "kinetic_energy": "O 88%"}, {"frequency_cm-1": 365, "symmetry": "A (∥ b)", "relative_intensity": 0, "raman_active": true, "kinetic_energy": "O 84%, P 16%"}, {"frequency_cm-1": 370, "symmetry": "B (⊥ b)", "relative_intensity": 4, "raman_active": true, "kinetic_energy": "O 82%, P 18%"}, {"frequency_cm-1": 391, "symmetry": "A (∥ b)", "relative_intensity": 0, "raman_active": true, "kinetic_energy": "O 78%, P 21%"}, {"frequency_cm-1": 397, "symmetry": "B (⊥ b)", "relative_intensity": 1, "raman_active": true, "kinetic_energy": "O 78%, P 22%"}, {"frequency_cm-1": 401, "symmetry": "A (∥ b)", "relative_intensity": 0, "raman_active": true, "kinetic_energy": "O 95%"}, {"frequency_cm-1": 401, "symmetry": "B (⊥ b)", "relative_intensity": 1, "raman_active": true, "kinetic_energy": "O 90%"}, {"frequency_cm-1": 427, "symmetry": "A (∥ b)", "relative_intensity": 0, "raman_active": true, "kinetic_energy": "O 81%, P 19%"}, {"frequency_cm-1": 430, "symmetry": "B (⊥ b)", "relative_intensity": 15, "raman_active": true, "kinetic_energy": "O 78%, P 21%"}, {"frequency_cm-1": 450, "symmetry": "B (⊥ b)", "relative_intensity": 4, "raman_active": true, "kinetic_energy": "O 77%, P 22%"}, {"frequency_cm-1": 452, "symmetry": "A (∥ b)", "relative_intensity": 0, "raman_active": true, "kinetic_energy": "O 75%, P 24%"}, {"frequency_cm-1": 469, "symmetry": "A (∥ b)", "relative_intensity": 0, "raman_active": true, "kinetic_energy": "O 70%, P 30%"}, {"frequency_cm-1": 471, "symmetry": "B (⊥ b)", "relative_intensity": 47, "raman_active": true, "kinetic_energy": "O 71%, P 29%"}, {"frequency_cm-1": 482, "symmetry": "A (∥ b)", "relative_intensity": 12, "raman_active": true, "kinetic_energy": "O 73%, P 27%"}, {"frequency_cm-1": 491, "symmetry": "B (⊥ b)", "relative_intensity": 5, "raman_active": true, "kinetic_energy": "O 78%, P 22%"}, {"frequency_cm-1": 494, "symmetry": "A (∥ b)", "relative_intensity": 6, "raman_active": true, "kinetic_energy": "O 69%, P 30%"}, {"frequency_cm-1": 502, "symmetry": "B (⊥ b)", "relative_intensity": 4, "raman_active": true, "kinetic_energy": "O 69%, P 30%"}, {"frequency_cm-1": 527, "symmetry": "B (⊥ b)", "relative_intensity": 14, "raman_active": true, "kinetic_energy": "O 75%, P 25%"}, {"frequency_cm-1": 528, "symmetry": "A (∥ b)", "relative_intensity": 1, "raman_active": true, "kinetic_energy": "O 65%, P 35%"}, {"frequency_cm-1": 532, "symmetry": "A (∥ b)", "relative_intensity": 3, "raman_active": true, "kinetic_energy": "O 80%, P 20%"}, {"frequency_cm-1": 534, "symmetry": "B (⊥ b)", "relative_intensity": 14, "raman_active": true, "kinetic_energy": "O 69%, P 31%"}, {"frequency_cm-1": 538, "symmetry": "B (⊥ b)", "relative_intensity": 13, "raman_active": true, "kinetic_energy": "O 72%, P 28%"}, {"frequency_cm-1": 553, "symmetry": "A (∥ b)", "relative_intensity": 0, "raman_active": true, "kinetic_energy": "O 74%, P 25%"}, {"frequency_cm-1": 559, "symmetry": "A (∥ b)", "relative_intensity": 0, "raman_active": true, "kinetic_energy": "O 71%, P 28%"}, {"frequency_cm-1": 563, "symmetry": "B (⊥ b)", "relative_intensity": 3, "raman_active": true, "kinetic_energy": "O 79%, P 21%"}, {"frequency_cm-1": 588, "symmetry": "A (∥ b)", "relative_intensity": 2, "raman_active": true, "kinetic_energy": "O 77%, P 23%"}, {"frequency_cm-1": 591, "symmetry": "B (⊥ b)", "relative_intensity": 1, "raman_active": true, "kinetic_energy": "O 78%, P 22%"}, {"frequency_cm-1": 662, "symmetry": "A (∥ b)", "relative_intensity": 1, "raman_active": true, "kinetic_energy": "P 56%, O 44%"}, {"frequency_cm-1": 671, "symmetry": "B (⊥ b)", "relative_intensity": 2, "raman_active": true, "kinetic_energy": "P 54%, O 46%"}, {"frequency_cm-1": 715, "symmetry": "A (∥ b)", "relative_intensity": 0, "raman_active": true, "kinetic_energy": "P 51%, O 49%"}, {"frequency_cm-1": 720, "symmetry": "B (⊥ b)", "relative_intensity": 0, "raman_active": true, "kinetic_energy": "O 51%, P 48%"}, {"frequency_cm-1": 737, "symmetry": "A (∥ b)", "relative_intensity": 11, "raman_active": true, "kinetic_energy": "P 51%, O 48%"}, {"frequency_cm-1": 749, "symmetry": "B (⊥ b)", "relative_intensity": 4, "raman_active": true, "kinetic_energy": "P 51%, O 49%"}, {"frequency_cm-1": 780, "symmetry": "A (∥ b)", "relative_intensity": 5, "raman_active": true, "kinetic_energy": "P 73%, O 27%", "motion": "stretches P–O"}, {"frequency_cm-1": 787, "symmetry": "B (⊥ b)", "relative_intensity": 8, "raman_active": true, "kinetic_energy": "P 72%, O 28%", "motion": "stretches P–O"}, {"frequency_cm-1": 897, "symmetry": "A (∥ b)", "relative_intensity": 0, "raman_active": true, "kinetic_energy": "O 86%", "motion": "stretches P–O"}, {"frequency_cm-1": 898, "symmetry": "B (⊥ b)", "relative_intensity": 100, "raman_active": true, "kinetic_energy": "O 86%", "motion": "stretches P–O"}, {"frequency_cm-1": 1005, "symmetry": "B (⊥ b)", "relative_intensity": 67, "raman_active": true, "kinetic_energy": "O 76%, P 24%", "motion": "stretches P–O"}, {"frequency_cm-1": 1008, "symmetry": "A (∥ b)", "relative_intensity": 76, "raman_active": true, "kinetic_energy": "O 77%, P 23%", "motion": "stretches P–O"}, {"frequency_cm-1": 1026, "symmetry": "B (⊥ b)", "relative_intensity": 66, "raman_active": true, "kinetic_energy": "O 81%, P 19%", "motion": "stretches P–O"}, {"frequency_cm-1": 1041, "symmetry": "A (∥ b)", "relative_intensity": 2, "raman_active": true, "kinetic_energy": "O 80%, P 20%", "motion": "stretches P–O"}, {"frequency_cm-1": 1072, "symmetry": "A (∥ b)", "relative_intensity": 3, "raman_active": true, "kinetic_energy": "O 93%", "motion": "stretches P–O"}, {"frequency_cm-1": 1074, "symmetry": "B (⊥ b)", "relative_intensity": 0, "raman_active": true, "kinetic_energy": "O 99%", "motion": "stretches P–O"}, {"frequency_cm-1": 1078, "symmetry": "B (⊥ b)", "relative_intensity": 42, "raman_active": true, "kinetic_energy": "O 69%, P 31%", "motion": "stretches P–O"}, {"frequency_cm-1": 1083, "symmetry": "A (∥ b)", "relative_intensity": 4, "raman_active": true, "kinetic_energy": "O 77%, P 23%", "motion": "stretches P–O"}, {"frequency_cm-1": 1119, "symmetry": "B (⊥ b)", "relative_intensity": 0, "raman_active": true, "kinetic_energy": "O 80%, P 20%", "motion": "stretches P–O"}, {"frequency_cm-1": 1124, "symmetry": "A (∥ b)", "relative_intensity": 2, "raman_active": true, "kinetic_energy": "O 79%, P 21%", "motion": "stretches P–O"}, {"frequency_cm-1": 1128, "symmetry": "A (∥ b)", "relative_intensity": 0, "raman_active": true, "kinetic_energy": "O 77%, P 23%", "motion": "stretches P–O"}, {"frequency_cm-1": 1130, "symmetry": "B (⊥ b)", "relative_intensity": 19, "raman_active": true, "kinetic_energy": "O 77%, P 23%", "motion": "stretches P–O"}, {"frequency_cm-1": 1173, "symmetry": "B (⊥ b)", "relative_intensity": 0, "raman_active": true, "kinetic_energy": "O 70%, P 30%", "motion": "stretches P–O"}, {"frequency_cm-1": 1180, "symmetry": "A (∥ b)", "relative_intensity": 2, "raman_active": true, "kinetic_energy": "O 72%, P 28%", "motion": "stretches P–O"}, {"frequency_cm-1": 1215, "symmetry": "A (∥ b)", "relative_intensity": 0, "raman_active": true, "kinetic_energy": "O 56%, P 44%", "motion": "stretches P–O"}, {"frequency_cm-1": 1224, "symmetry": "A (∥ b)", "relative_intensity": 9, "raman_active": true, "kinetic_energy": "O 55%, P 45%", "motion": "stretches P–O"}, {"frequency_cm-1": 1233, "symmetry": "B (⊥ b)", "relative_intensity": 92, "raman_active": true, "kinetic_energy": "O 56%, P 44%", "motion": "stretches P–O"}, {"frequency_cm-1": 1235, "symmetry": "A (∥ b)", "relative_intensity": 16, "raman_active": true, "kinetic_energy": "O 55%, P 45%", "motion": "stretches P–O"}, {"frequency_cm-1": 1250, "symmetry": "B (⊥ b)", "relative_intensity": 4, "raman_active": true, "kinetic_energy": "O 55%, P 45%", "motion": "stretches P–O"}, {"frequency_cm-1": 1251, "symmetry": "A (∥ b)", "relative_intensity": 90, "raman_active": true, "kinetic_energy": "O 53%, P 47%", "motion": "stretches P–O"}, {"frequency_cm-1": 1254, "symmetry": "B (⊥ b)", "relative_intensity": 61, "raman_active": true, "kinetic_energy": "O 55%, P 45%", "motion": "stretches P–O"}, {"frequency_cm-1": 1328, "symmetry": "B (⊥ b)", "relative_intensity": 2, "raman_active": true, "kinetic_energy": "O 56%, P 44%", "motion": "stretches P–O"}]}, "ground_state": {"method": "r²SCAN", "program": "our DFT code", "energy_above_hull_meV_per_atom": 0, "magnetic_order_without_4f_moments": "none"}, "notes_on_the_results": {"notes": ["The second strongest line, at 1233 cm⁻¹, is 92% as strong as the strongest, so a small error could make them change places.", "The Born charges, as means over directions and each element's atoms, are 1.21 for K, 4.21 for Nd, 3.64 for P and −1.67 for O. A line's dipole needn't follow from the mean Born charges, since their principal values run from −3.52 to −0.85 for O."]}, "run_times": {"this_property": ["Our DFT code, r²SCAN DFPT Γ-point phonons, permittivity and Born charges with their ground state (36 atoms, 24 k-points): 46 min on 16 vCPUs (Intel Xeon)."]}}